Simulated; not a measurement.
{"reaction": "[Ca(H₃SiO₄)(H₂O)₆]⁺ ⇌ [Ca(H₂SiO₄)(H₂O)₆] + H⁺", "what": "Loss of a proton from Ca(II) with 1 × silicate, at a net charge of +1", "ligand": {"name": "silicate", "as_a_neutral_molecule": "H₄SiO₄", "SMILES_without_its_movable_protons,_and_with_its_donors_numbered": "[O-:1][Si]([O-:2])([O-:3])[O-:4]"}, "about": "An equilibrium in water at 25 °C and infinite dilution, of the sort that decides what wet etches, cleans and polishes dissolve and keep in solution. A complex here has one central atom, and is given in its lowest form found, with whatever number of bound waters that has. Ions and ligands are crossed to fill series, so many of these species would really precipitate, polymerise or react further, or form too slowly to be seen, and none of that is considered.", "series": ["Loss of a proton from M(II) with 1 × silicate, at a net charge of +1", "Loss of a proton from Ca(II) with 1 × L, at a net charge of +1", "Loss of a proton from Ca(II) with n × silicate, at a net charge of +2 − n", "Loss of a proton from Ca(II) with 1 × silicate, at a net charge of q"], "method": {"solvent": "There are two models of the water, both inside a continuum. The fuller one gives each solute 12 explicit outer waters, beyond any that are bound to its centre. The other has no outer waters. The continuum has no hydrogen bonds, and hydrates small or highly charged ions too weakly, so without outer waters a reaction that neutralises charge is often too favourable by many powers of ten.", "structures": "The learned potential OrbMol-v2, with a cheap continuum and corrections from DFT, searched the number of bound waters, the donors, the protons' places, the shape and the conformation. The lowest forms were then relaxed in B3LYP-D4 by PySCF, in C-PCM water with SMD's radii, with def2-SVP on H to F, def2-TZVP on heavier atoms (less the main groups' f functions), and diffuse functions on N, chalcogens and halogens. They were ranked by their free energy in ωB97M-V, the main method, less 8 kJ/mol for each bound water, which is our estimate of its gain from outer waters. The lowest was given outer waters, as were any close second and any likely form with one or two more bound waters, which may last only among outer ones. The lowest of those was then taken, by that method and the potential's vibrations, or by DFT's own where those were in doubt. It's used in every method. The model with no outer waters uses the form from which that cluster was begun, which needn't be its own lowest. Except under its clusters, a species is described below as it is with no outer waters.", "outer_waters": "The learned potential searched about 250 arrangements of the outer waters on that form, and B3LYP-D4 relaxed the whole of the likeliest cluster in which the solute keeps its protons and ligands. Its vibrations are from one-sided differences of DFT's forces, less the potential's estimate of their anharmonic error. A solute X has the chemical potential of X(H₂O)₁₂, less that of (H₂O)₁₂ at a twelfth of the liquid's concentration. One minimum so stands for the liquid's many arrangements. Bound waters may come off as it relaxes, which leaves more than 12 outer ones, and those further ones are subtracted at water's own chemical potential. The solute's conformation isn't searched again among the waters, so it may keep an inner hydrogen bond that they would really open. A free ligand, or an ion with only water's ligands, usually has the mean of two or three independent searches. Any CCSD(T) value with outer waters is ωB97M-V's, plus what CCSD(T) changes in the reaction without them, in which each proton is for this counted as H₃O⁺ less H₂O. There is none if a species has another form among the waters.", "free_energies": "All methods share the terms for nuclear motion: a rigid rotor with B3LYP-D4's unscaled harmonic vibrations, from differences of its forces, with Grimme's free-rotor entropy for modes under about 100 cm⁻¹. Small imaginary wavenumbers, which waters' nearly free turns often give, count as real. The terms include the spin's multiplicity and the symmetry number, which for a complex and its clusters is that of its donors on the nearest ideal polyhedron, halved if it's chiral and its ligand isn't. A linear complex has the whole molecule's, if that is larger. Other forms, conformers and orbital degeneracy aren't counted. Solutes are at 1 mol/L, and water is the pure liquid.", "energies": "Final energies are single points by PySCF, in the def2-TZVPD basis with density fitting, in SMD's continuum of water at 25 °C, with SMD18's radii for Br and I and at least 2 Å for each metal. Elements past Kr have def2's scalar-relativistic core potentials, and there is no other relativity, no spin–orbit coupling and no counterpoise correction. The second continuum is C-PCM, with 1.2 times the van der Waals radii (1.32 Å for H, and at least 2.4 Å for metals) and no surface tensions. The values in a vacuum are on the same structures. There most ions with two or more negative charges don't bind their last electrons, which only the basis holds in.", "water": "With outer waters, a water molecule's chemical potential is the step from (H₂O)₁₂ to (H₂O)₁₃, by the means of about 16 searches of each. Without them, it's that of one molecule in the continuum, at 55.34 mol/L.", "protons": "With outer waters, the proton's chemical potential is calculated, as the step from (H₂O)₁₂ to H⁺(H₂O)₁₂. Without them it isn't calculated: its hydration free energy is −1112.5 kJ/mol, which Tissandier and colleagues derived from measurements (as given by Kelly, Cramer and Truhlar, J. Phys. Chem. B 111, 408).", "properties": "Charges, spins and Wiberg's bond orders are of ωB97M-V's orbitals in SMD, in intrinsic atomic orbitals that are built on the free atoms' Hartree–Fock orbitals. The frontier levels are that calculation's too, where the lowest empty one is often a diffuse state, and the dipole is about the centre of mass.", "tests": "Of 464 species that were searched again with twice the starts, 13 came out over 14 kJ/mol lower with outer waters, which is 2.5 powers of ten in a constant, and 13 as much higher. The largest fall was 25 kJ/mol. Of 925 searches of outer waters on ions that had several, 1 ended over 25 kJ/mol above their middle one, or the lower of two. Such a stray is left out, but wouldn't be noticed in a complex with a ligand, which nearly always has only one. In 189 reactions with no outer waters, ωB97M-V/def2-QZVPPD was 2.9 kJ/mol from the main method on average (4.2% of their free energies' mean size). In 189 reactions with no outer waters, ωB97M-V by Psi4 was 0.9 kJ/mol from the main method on average (1.3% of their free energies' mean size).", "runs": "The runs below include those on rival forms, whose warnings needn't apply to the forms that are used."}, "results": [{"model": "with 12 outer waters", "equation": "[Ca(H₃SiO₄)(H₂O)₆]⁺ ⇌ [Ca(H₂SiO₄)(H₂O)₆] + H⁺", "known_error": "Against 183 pKa values of complexes and oxoacids that were measured, or follow from measured constants, ωB97M-V's values with 12 outer waters were 1.6 powers of ten off on average (26% of their mean size), with a mean error of −0.3. The other methods' average misses were: PBE0-D3(BJ) 2.2, r²SCAN-D4 2.6, CCSD(T) 2.1 (on 81). Between like-charged cases that differ only in the ion or the ligand, the 1548 changes were off by 55% of their measured mean size, and 90% of the 1221 of a power of ten or more had the right sign. Within one oxidation state, the 563 changes were off by 80% of their measured mean size, and 85% of the 362 of a power of ten or more had the right sign. The check of ωB97M-V, whose marks were 2 powers of ten, 50% and 85%, was missed. For the 50 with this case's charges, the mean error was −0.1, with a standard deviation of 2.5. For the 6 with this ion, the mean error was −1.4, with a standard deviation of 2.6. For the 2 with this ligand, the mean error was +1.0.", "scatter": "Independent searches of one solute's outer waters scatter by about 6 kJ/mol, which here is a standard deviation of about 1.4 in the value.", "pKa": {"ωB97M-V": 11.6, "PBE0-D3(BJ)": 10.1, "r²SCAN-D4": 9.3}, "agreement": "The 3 methods agree in sign, and span 2.3, or 20% of ωB97M-V's value. They share the structures and the model of the water, whose errors aren't in that spread."}, {"model": "with no outer waters", "equation": "[Ca(H₃SiO₄)(H₂O)₆]⁺ ⇌ [Ca(H₂SiO₄)(H₂O)₆] + H⁺", "known_error": "Against 184 pKa values of complexes and oxoacids that were measured, or follow from measured constants, ωB97M-V's values with no outer waters were 3.7 powers of ten off on average (61% of their mean size), with a mean error of −1.6. The other methods' average misses were: PBE0-D3(BJ) 3.7, r²SCAN-D4 3.6, LC-ωPBE-D3(BJ) 3.8, CCSD(T) 4.3 (on 98). Between like-charged cases that differ only in the ion or the ligand, the 1583 changes were off by 91% of their measured mean size, and 87% of the 1256 of a power of ten or more had the right sign. Within one oxidation state, the 564 changes were off by 118% of their measured mean size, and 85% of the 363 of a power of ten or more had the right sign. The check of ωB97M-V, whose marks were 2 powers of ten, 50% and 85%, was missed. For the 50 with this case's charges, the mean error was −2.6, with a standard deviation of 3.1. For the 6 with this ion, the mean error was −0.5, with a standard deviation of 2.7. For the 2 with this ligand, the mean error was +2.7.", "pKa": {"ωB97M-V": 13.1, "PBE0-D3(BJ)": 15.0, "r²SCAN-D4": 13.4, "LC-ωPBE-D3(BJ)": 15.4}, "agreement": "The 4 methods agree in sign, and span 2.3, or 18% of ωB97M-V's value. They share the structures and the model of the water, whose errors aren't in that spread.", "in_another_continuum": {"ωB97M-V in C-PCM": 14.6}}], "free_energy's_parts_kJ_per_mol": {"ωB97M-V energy in a vacuum": 1200.1, "ωB97M-V SMD solvation": 35.7, "the protons' cited hydration": -1112.5, "B3LYP-D4 nuclear motion, with spin and symmetry": -48.5, "total with no outer waters": 74.7, "ωB97M-V change to the model with outer waters": -8.5, "total with 12 outer waters": 66.2}, "species": [{"species": "[Ca(H₃SiO₄)(H₂O)₆]⁺", "spin": "singlet", "coordination_number": 7, "shape": "pentagonal bipyramidal", "opposite_each_other": ["H₂O and H₂O", "H₂O and O of H₃SiO₄"], "bonds_to_the_centre": [{"donor": "O of H₃SiO₄", "B3LYP-D4_lengths_Å": [2.345], "ωB97M-V_bond_orders": [0.06]}, {"donor": "H₂O", "B3LYP-D4_lengths_Å": [2.394, 2.404, 2.426, 2.429, 2.444, 2.536], "ωB97M-V_bond_orders": [0.07, 0.07, 0.06, 0.06, 0.06, 0.04]}], "ωB97M-V_charges_e": {"Ca": 1.77, "H₃SiO₄": -0.78, "H₂O, on average": 0.0}, "the_ligands'_movable_protons_are_on": {"O": 3}, "most_positive_proton": {"on": "O", "ωB97M-V_charge_e": 0.43, "B3LYP-D4_bond_length_Å": 0.969}, "ωB97M-V_levels_eV": {"highest filled": -10.521, "lowest empty": 0.38}, "ωB97M-V_dipole_D": 14.65, "ωB97M-V_SMD_solvation_energy_kJ_per_mol": -339.5, "B3LYP-D4_zero_point_energy_kJ_per_mol": 499.8, "symmetry_number": 2, "searched": {"relaxations by the learned potential": 660, "constitutions ranked by DFT": 70, "forms that DFT began to relax": 11}, "other_forms": [{"form": "[Ca(H₃SiO₄)(H₂O)₇]⁺", "spin": "singlet", "shape": "square antiprismatic", "donors": {"O of H₃SiO₄": 1, "H₂O": 7}, "the_ligands'_movable_protons_are_on": {"O": 3}, "free_energy_above_it_with_no_outer_waters_kJ_per_mol": {"ωB97M-V": 8.0, "PBE0-D3(BJ)": 8.3, "r²SCAN-D4": 4.7, "LC-ωPBE-D3(BJ)": 11.2}}, {"form": "[Ca(H₃SiO₄)(H₂O)₅]⁺", "spin": "singlet", "shape": "octahedral", "donors": {"O of H₃SiO₄": 1, "H₂O": 5}, "the_ligands'_movable_protons_are_on": {"O": 3}, "free_energy_above_it_with_no_outer_waters_kJ_per_mol": {"ωB97M-V": -0.7, "PBE0-D3(BJ)": -1.7, "r²SCAN-D4": 4.8, "LC-ωPBE-D3(BJ)": -5.5}}], "B3LYP-D4_harmonic_wavenumbers_cm⁻¹": "26 33 40 46 55 64 75 79 94 106 112 114 123 130 133 152 159 169 181 185 194 202 207 214 223 237 255 267 274 280 284 306 314 330 354 361 378 385 400 403 425 429 478 485 679 689 761 782 792 810 867 890 899 1060 1566 1576 1577 1588 1594 1600 3302 3459 3531 3773 3773 3774 3806 3810 3813 3821 3822 3825 3852 3852 3855", "B3LYP-D4_atoms_Å": "Ca 0.000 0.000 0.000; O -0.022 -2.311 -0.398; Si 1.112 -3.277 -0.917; O 1.673 -2.662 -2.361; O 0.697 -4.867 -1.086; O 2.463 -3.313 0.058; O -1.034 -0.133 2.156; O 2.071 -0.706 1.088; O -2.228 -1.000 -0.681; O 1.146 2.027 0.682; O -1.337 1.869 -0.786; O 1.048 0.005 -2.164; H 2.446 -3.071 -2.777; H -0.182 -5.064 -1.441; H 2.485 -3.963 0.775; H -0.659 0.191 2.989; H -1.982 -0.248 2.323; H 2.869 -0.159 1.137; H 2.379 -1.608 0.853; H -1.614 -1.778 -0.753; H -2.572 -0.845 -1.574; H 0.743 2.908 0.729; H 1.922 2.065 1.260; H -0.998 2.752 -0.998; H -2.126 1.757 -1.338; H 1.689 0.653 -2.490; H 1.399 -0.883 -2.408", "forms_compared_with_outer_waters": {"about": "Each is from its own search, and as DFT left it. Their free energies are by ωB97M-V and the learned potential's vibrations, and are unsure by about 10 kJ/mol. ", "forms": [{"form": "[Ca(H₃SiO₄)(H₂O)₆]⁺", "spin": "singlet", "shape": "capped octahedral", "donors": {"O of H₃SiO₄": 1, "H₂O": 6}, "the_ligands'_movable_protons_are_on": {"O": 3}, "free_energy_kJ_per_mol": 0}, {"form": "[Ca(H₃SiO₄)(H₂O)₇]⁺", "spin": "singlet", "shape": "dodecahedral", "donors": {"O of H₃SiO₄": 1, "H₂O": 7}, "the_ligands'_movable_protons_are_on": {"O": 3}, "free_energy_kJ_per_mol": 7}]}, "its_clusters_with_outer_waters": [{"hydrogen_bonds_given_to_the_outer_waters": 12, "hydrogen_bonds_taken_from_them": 5, "ωB97M-V_charge_on_them_e": 0.33, "B3LYP-D4_bonds_to_the_centre_Å": {"O of H₃SiO₄": [2.333], "H₂O": [2.403, 2.439, 2.447, 2.494, 2.499, 2.51]}, "ωB97M-V_chemical_potential_less_that_with_no_outer_waters_kJ_per_mol": -11.6}], "the_first_cluster's_B3LYP-D4_atoms_Å": "Ca 0.000 0.000 0.000; O 0.218 -2.203 -0.736; Si 1.507 -2.964 -1.269; O 2.074 -2.125 -2.592; O 1.233 -4.542 -1.700; O 2.762 -3.012 -0.196; O -0.109 0.184 2.437; O 2.289 -0.397 0.612; O -2.233 -0.884 0.671; O 1.016 2.291 0.145; O -1.696 1.577 -0.940; O 0.652 0.230 -2.339; H 2.888 -2.421 -3.025; H 0.530 -4.684 -2.386; H 2.560 -3.470 0.668; H 0.496 0.830 2.873; H -1.011 0.408 2.763; H 2.923 0.259 0.966; H 2.746 -1.247 0.451; H -2.609 -0.405 1.439; H -2.871 -0.755 -0.057; H 0.573 2.904 0.779; H 1.944 2.258 0.460; H -1.255 2.170 -1.587; H -2.351 1.031 -1.433; H 0.889 1.076 -2.750; H 1.291 -0.450 -2.640; O 2.019 -4.233 2.070; H 1.471 -4.938 1.655; H 1.380 -3.599 2.474; O 0.667 -6.117 0.519; H -0.295 -6.131 0.635; H 0.815 -5.614 -0.317; O 0.185 3.093 -2.333; H 0.631 2.967 -1.462; H 0.169 4.049 -2.488; O 3.393 1.913 1.589; H 4.233 2.383 1.695; H 2.862 2.088 2.402; O -2.632 2.923 1.225; H -2.372 2.472 0.379; H -3.370 3.512 1.005; O -1.984 -2.746 -2.040; H -2.535 -3.262 -1.431; H -1.144 -2.530 -1.511; O -3.339 -0.379 -1.913; H -4.210 -0.424 -2.332; H -2.886 -1.239 -2.107; O -0.222 3.862 2.041; H -1.157 3.629 1.811; H -0.153 4.825 1.961; O 1.438 2.220 3.480; H 0.840 2.914 3.111; H 1.487 2.382 4.434; O 0.236 -2.456 3.224; H 0.164 -1.507 2.962; H 0.322 -2.443 4.189; O -2.755 0.753 2.846; H -3.348 0.777 3.611; H -2.855 1.614 2.371; O -0.797 -4.749 -3.493; H -0.551 -4.444 -4.380; H -1.316 -4.006 -3.096"}, {"species": "[Ca(H₂SiO₄)(H₂O)₆]", "spin": "singlet", "coordination_number": 7, "shape": "capped octahedral", "opposite_each_other": ["H₂O and H₂O", "H₂O and H₂O", "H₂O and O of H₂SiO₄"], "bonds_to_the_centre": [{"donor": "O of H₂SiO₄", "B3LYP-D4_lengths_Å": [2.306], "ωB97M-V_bond_orders": [0.06]}, {"donor": "H₂O", "B3LYP-D4_lengths_Å": [2.409, 2.411, 2.449, 2.452, 2.458, 2.61], "ωB97M-V_bond_orders": [0.06, 0.07, 0.06, 0.06, 0.06, 0.04]}], "ωB97M-V_charges_e": {"Ca": 1.77, "H₂SiO₄": -1.63, "H₂O, on average": -0.02}, "the_ligands'_movable_protons_are_on": {"O": 2}, "most_positive_proton": {"on": "O", "ωB97M-V_charge_e": 0.428, "B3LYP-D4_bond_length_Å": 0.97}, "ωB97M-V_levels_eV": {"highest filled": -9.524, "lowest empty": 0.436}, "ωB97M-V_dipole_D": 25.19, "ωB97M-V_SMD_solvation_energy_kJ_per_mol": -303.8, "B3LYP-D4_zero_point_energy_kJ_per_mol": 468.7, "symmetry_number": 1, "searched": {"relaxations by the learned potential": 220, "constitutions ranked by DFT": 32, "forms that DFT began to relax": 9}, "other_forms": [{"form": "[Ca(H₃SiO₄)(OH)(H₂O)₆]", "spin": "singlet", "shape": "dodecahedral", "donors": {"O of H₃SiO₄": 1, "H₂O": 6, "OH": 1}, "the_ligands'_movable_protons_are_on": {"O": 3}, "free_energy_above_it_with_no_outer_waters_kJ_per_mol": {"ωB97M-V": 6.6, "PBE0-D3(BJ)": 4.5, "r²SCAN-D4": -0.1, "LC-ωPBE-D3(BJ)": 10.1}}, {"form": "[Ca(H₃SiO₄)(OH)(H₂O)₅]", "spin": "singlet", "shape": "pentagonal bipyramidal", "donors": {"O of H₃SiO₄": 1, "H₂O": 5, "OH": 1}, "the_ligands'_movable_protons_are_on": {"O": 3}, "free_energy_above_it_with_no_outer_waters_kJ_per_mol": {"ωB97M-V": 3.3, "PBE0-D3(BJ)": 0.8, "r²SCAN-D4": 1.4, "LC-ωPBE-D3(BJ)": 3.2}}], "B3LYP-D4_harmonic_wavenumbers_cm⁻¹": "38i 21 32 43 51 72 83 87 92 105 109 118 124 131 150 159 172 177 186 196 200 208 212 225 240 264 267 284 292 310 329 340 344 352 370 388 394 402 423 446 448 573 598 753 766 849 861 870 872 934 985 1042 1573 1578 1579 1580 1597 1623 2815 2922 3159 3767 3770 3772 3816 3818 3820 3821 3822 3845 3848 3852", "B3LYP-D4_atoms_Å": "Ca 0.000 0.000 0.000; O 2.014 -0.515 0.999; Si 2.564 0.231 2.311; O 4.107 0.849 2.025; O 2.847 -0.823 3.586; O 1.544 1.359 2.836; O 1.415 -1.919 -1.062; O 0.414 0.735 -2.259; O -0.731 0.147 2.343; O -1.486 -1.891 -0.134; O 0.653 2.297 0.559; O -2.159 1.096 -0.369; H 4.206 1.310 1.181; H 3.409 -1.583 3.379; H 1.945 -1.541 -0.302; H 1.922 -1.718 -1.862; H 0.659 0.161 -3.000; H 0.027 1.529 -2.659; H -1.509 0.677 2.569; H 0.073 0.657 2.693; H -2.277 -1.988 0.418; H -1.157 -2.791 -0.278; H -0.022 2.982 0.667; H 1.011 2.102 1.489; H -2.718 0.886 -1.133; H -2.233 2.057 -0.260", "forms_compared_with_outer_waters": {"about": "Each is from its own search, and as DFT left it. Their free energies are by ωB97M-V and the learned potential's vibrations, and are unsure by about 10 kJ/mol. ", "forms": [{"form": "[Ca(H₂SiO₄)(H₂O)₆]", "spin": "singlet", "shape": "capped octahedral", "donors": {"O of H₂SiO₄": 1, "H₂O": 6}, "the_ligands'_movable_protons_are_on": {"O": 2}, "free_energy_kJ_per_mol": 0}, {"form": "[Ca(H₃SiO₄)(OH)(H₂O)₅]", "spin": "singlet", "shape": "capped trigonal prismatic", "donors": {"O of H₃SiO₄": 1, "H₂O": 5, "OH": 1}, "the_ligands'_movable_protons_are_on": {"O": 3}, "free_energy_kJ_per_mol": 12}]}, "its_clusters_with_outer_waters": [{"hydrogen_bonds_given_to_the_outer_waters": 11, "hydrogen_bonds_taken_from_them": 8, "ωB97M-V_charge_on_them_e": -0.06, "B3LYP-D4_bonds_to_the_centre_Å": {"O of H₂SiO₄": [2.316], "H₂O": [2.451, 2.452, 2.457, 2.474, 2.509, 2.536]}, "ωB97M-V_chemical_potential_less_that_with_no_outer_waters_kJ_per_mol": -27.2}], "the_first_cluster's_B3LYP-D4_atoms_Å": "Ca 0.000 0.000 0.000; O 1.962 -0.193 1.214; Si 2.270 0.519 2.634; O 3.844 1.123 2.570; O 2.304 -0.562 3.898; O 1.189 1.652 2.979; O 1.202 -1.710 -1.436; O 0.586 0.927 -2.198; O -0.980 0.131 2.243; O -1.349 -2.045 0.085; O 0.314 2.410 0.624; O -2.220 0.884 -0.639; H 4.099 1.396 1.669; H 2.818 -1.393 3.745; H 1.849 -2.189 -0.866; H 1.737 -1.149 -2.020; H -0.197 0.951 -2.785; H 0.978 1.824 -2.174; H -1.796 0.631 2.439; H -0.272 0.681 2.665; H -2.254 -1.820 0.399; H -1.477 -2.382 -0.824; H -0.560 2.854 0.689; H 0.648 2.276 1.565; H -2.306 0.850 -1.617; H -2.363 1.811 -0.344; O 3.769 1.080 -0.404; H 3.081 0.556 0.081; H 3.274 1.843 -0.767; O -2.698 2.170 3.217; H -3.522 2.178 3.725; H -1.965 2.299 3.873; O 0.361 -0.250 5.880; H 1.053 -0.408 5.199; H 0.001 0.629 5.643; O 3.888 -2.733 3.246; H 3.604 -2.801 2.308; H 4.672 -2.137 3.219; O -1.886 0.254 -3.303; H -2.379 0.372 -4.128; H -1.695 -0.711 -3.229; O -3.778 -0.883 0.775; H -3.371 -0.169 0.228; H -4.553 -1.178 0.274; O -0.496 2.284 4.830; H 0.229 2.097 4.143; H -0.237 3.098 5.285; O 3.001 -2.477 0.545; H 2.650 -1.570 0.843; H 3.858 -2.293 0.131; O -2.320 3.251 0.757; H -2.552 2.965 1.677; H -2.706 4.130 0.633; O 5.802 -0.715 3.239; H 6.443 -0.719 2.512; H 5.146 -0.017 2.996; O -1.144 -2.360 -2.732; H -1.188 -3.115 -3.338; H -0.205 -2.293 -2.446; O 2.000 3.125 -1.324; H 2.101 4.074 -1.490; H 1.392 3.037 -0.543"}], "run_times": ["a search by a learned potential (OrbMol-v2, with a cheap continuum), with single points by B3LYP-D4 in C-PCM water in PySCF (33 atoms): 411 s on 16 vCPUs (Intel Xeon).", "relaxation of the likeliest forms by B3LYP-D4 in C-PCM water, in PySCF, 2 runs (29 to 33 atoms): 1,152 to 1,336 s each on 16 vCPUs (AMD EPYC, Intel Xeon).", "a search by a learned potential (OrbMol-v2, with a cheap continuum), with single points and forces by B3LYP-D4 in C-PCM water in PySCF, 3 runs (29 to 33 atoms): 513 to 613 s each on 16 vCPUs (AMD EPYC).", "relaxation of the likeliest forms by B3LYP-D4 in C-PCM water, in PySCF, 3 runs (24 to 27 atoms): 230 to 513 s each on 8 vCPUs (AMD EPYC).", "a search by a learned potential (OrbMol-v2, with a cheap continuum), with single points by B3LYP-D4 in C-PCM water in PySCF (3 atoms): 18 s on 8 vCPUs (AMD EPYC).", "relaxation of the likeliest forms by B3LYP-D4 in C-PCM water, in PySCF (3 atoms): 17 s on 4 vCPUs (AMD EPYC).", "vibrations by B3LYP-D4 in C-PCM water, in PySCF (3 atoms): 5 s on 4 vCPUs (AMD EPYC).", "def2-TZVPD single points in PySCF, in four functionals in SMD water, and in ωB97M-V also in C-PCM and a vacuum, 9 runs (3 to 27 atoms): 11 to 1,361 s each on 4 vCPUs (AMD EPYC, Intel Xeon).", "def2-TZVPD single points in PySCF, in four functionals in SMD water, and in ωB97M-V also in C-PCM and a vacuum, 3 runs (29 to 30 atoms): 576 to 865 s each on 8 vCPUs (AMD EPYC, Intel Xeon).", "vibrations by B3LYP-D4 in C-PCM water, in PySCF, 7 runs (24 to 30 atoms): 680 to 1,367 s each on 16 vCPUs (AMD EPYC, Intel Xeon).", "a search of outer waters by a learned potential (OrbMol-v2, with a cheap continuum), 4 runs (62 to 66 atoms): 1,185 to 1,647 s each on 32 vCPUs (AMD EPYC).", "relaxation with outer waters by B3LYP-D4 in C-PCM water, in PySCF, 4 runs (62 to 66 atoms): 722 to 1,131 s each on 32 vCPUs (AMD EPYC, Intel Xeon).", "def2-TZVPD single points in PySCF, in three functionals in SMD water, 4 runs (62 to 66 atoms): 954 to 1,465 s each on 32 vCPUs (AMD EPYC, Intel Xeon).", "vibrations with outer waters by B3LYP-D4 in C-PCM water, in PySCF, 8 runs (62 to 63 atoms): 1,872 to 3,139 s each on 32 vCPUs (AMD EPYC, Intel Xeon)."]}